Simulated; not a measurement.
{"formula": "Sc6P5Cl", "space_group": "C2/m", "property": "relaxed structure and formation energy", "method": {"name": "r²SCAN", "program": "dft", "known_error": "On compounds other than oxides and halides in our tests, it missed measured formation enthalpies by 0.06 eV per atom and volumes by 1.6% on average. Its competing phases and elements may have used any of our builds. Put on one zero, their energies agreed within 0.13 meV per atom in nine of ten, but about one magnetic run in fifty ended in another state."}, "notes": ["A learned potential took the relaxation's first steps, and DFT finished it. No distortion of lower symmetry was looked for, except any that an order of spins or orbitals brings, so the crystal may be unstable against one.", "The hull is built from a list of measured and predicted phases of these elements, in the same method. Most of those were relaxed by a learned potential and then loosely by DFT, which in a few left the potential's cell as it was.", "In our tests the cohesive energies of 22 transition metals missed by 0.4 eV per atom on average, and a compound carries its elements' errors in proportion.", "The states at the Fermi level are averaged over about 0.1 eV.", "A label such as Sc1 counts that element's sites, in the structure's order.", "The formation energy is relative to hcp Sc (ferromagnetic in r²SCAN, unlike the real metal; the moments lower that metal by about 40 meV per Sc atom), black P (measured enthalpies usually start from red P or else from white P, which lies higher) and Cl₂ molecules.", "Our list of phases has no other structure of this formula, so none was compared."], "values": {"formation_energy_eV_per_atom": -1.747, "energy_above_hull_meV_per_atom": 0, "cohesive_energy_eV_per_atom": 5.28, "band_gap_eV": 0.0, "states_at_fermi_level_per_eV_per_atom": 0.3, "unenhanced_sommerfeld_coefficient_mJ_per_K2_per_mol_of_atoms": 0.72, "density_g_per_cm3": 3.38, "volume_Å3_per_atom": 18.85, "magnetic_order": "none", "dimensions_of_bonding": 3, "is_polar": false, "nearest_neighbours_Å": {"Sc–P": 2.54, "Sc–Cl": 2.79}, "neighbours": {"Sc1": "5 P (1 at 2.54, 2 at 2.64 and 2 at 2.65 Å) and 1 Cl at 2.79 Å [ScP₅Cl octahedron, angles 87 to 93°]", "Sc2": "5 P at 2.57 to 2.69 Å and 1 Cl at 2.80 Å [ScP₅Cl octahedron, angles 86 to 94°]", "P1": "6 Sc (2 at 2.54 and 4 at 2.68 Å)", "P2": "6 Sc (2 at 2.57, 2 at 2.64 and 2 at 2.69 Å)", "P3": "6 Sc at 2.65 Å", "Cl": "6 Sc (2 at 2.79 and 4 at 2.80 Å)"}, "shortest_distances_of_other_pairs_Å": {"Sc–Sc": 3.59}, "lowest_mixture_of_other_formulas": [{"formula": "ScP", "space_group": "Fm-3m", "share_of_atoms": 0.583, "formation_energy_eV_per_atom": -1.693, "structure_is_from": "the Materials Project"}, {"formula": "Sc3P2", "space_group": "Pnma", "share_of_atoms": 0.208, "formation_energy_eV_per_atom": -1.425, "structure_is_from": "the Materials Project"}, {"formula": "Sc2PCl2", "space_group": "P-3m1", "share_of_atoms": 0.208, "formation_energy_eV_per_atom": -2.112, "structure_is_from": "Alexandria"}], "energy_above_that_mixture_meV_per_atom": -23}, "structure": {"cell": {"a": 6.528, "b": 11.286, "c": 6.514, "beta": 109.48}, "sites": [["Sc", "4i", 0.2351, 0, 0.759], ["Sc", "8j", 0.2369, 0.176, 0.2402], ["P", "2a", 0, 0, 0], ["P", "4g", 0, 0.339, 0], ["P", "4h", 0, 0.1674, 0.5], ["Cl", "2d", 0, 0.5, 0.5]], "relaxed_in": "r²SCAN", "before_relaxation": {"source": "a calculated one from the Alexandria database", "space_group": "C2/m", "cell": {"a": 6.531, "b": 11.293, "c": 6.511, "beta": 109.47}, "sites": [["Sc", "4i", 0.2348, 0, 0.7585], ["Sc", "8j", 0.237, 0.1761, 0.24], ["P", "2a", 0, 0, 0], ["P", "4g", 0, 0.3393, 0], ["P", "4h", 0, 0.1675, 0.5], ["Cl", "2d", 0, 0.5, 0.5]]}}, "notes_on_the_results": {"notes": ["Through its 5 P and 1 Cl, each Sc shares edges with 12 Sc, and corners with 6 Sc (Sc–P/Cl–Sc 173 to 180°).", "The relaxed crystal is itself among the listed phases, one from Alexandria.", "No lower state came from starting with parallel spins."]}, "run_times": {"relaxation_and_ground_state": ["The learned potential PET-MAD, first guess at the structure, which DFT may not use (12 atoms): 12 s on 4 vCPUs (AMD EPYC).", "r²SCAN single point, 2 runs (12 atoms): 16 s (160 k-points, light settings) and 19 s (36 k-points, spin-polarised) on 4 vCPUs (Intel Xeon).", "r²SCAN single point, 3 runs (12 atoms): from 8 s to 13 s (both of those: 160 k-points, spin-polarised, light settings) on 16 vCPUs (Intel Xeon), summing to 31 s.", "r²SCAN relaxation (12 atoms, 192 k-points, 4 steps): 18 s on 16 vCPUs (Intel Xeon).", "r²SCAN single point with band energies (12 atoms, 6×6×6 k-mesh, bands at 282 k-points): 18 s on 16 vCPUs (Intel Xeon).", "Together these used 21 vCPU-minutes."]}}